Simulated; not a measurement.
{"formula": "Sc3Ag2", "space_group": "I4/mmm", "property": "electric field gradients and quadrupole couplings", "method": {"name": "r²SCAN", "program": "dft", "known_error": "In our tests on 74 crystals, none a known magnet or with a U, 83 quadrupole couplings lay typically 10% from the measured ones, but small ones can be far off, and in four salts with nearly degenerate d orbitals Fe's Mössbauer splittings were mostly 1.6 to 3 times too large."}, "notes": ["The gradients are for atoms at rest. Vzz is the tensor's principal value of largest size. A coupling is the size of eQVzz/h, for the isotope's tabulated quadrupole moment Q (Stone, IAEA, INDC(NDS)-0833, 2021). A site's number counts its element's sites in the structure's order.", "The gradients are those of the magnetic state, whose order, uneven filling of the orbitals or slight distortion can give a site a gradient or an asymmetry that the structure's symmetry forbids. Where it makes a site's atoms differ, the largest is given. An NQR line leaves out the hyperfine field of that order, which would split it.", "The remaining notes are on the crystal's structure and ground state.", "r²SCAN can give a metal moments that are too large, or that the real one lacks, and can choose the wrong order."], "caution": "Some of these results are doubtful; see the notes after them.", "values": {"sites": {"Sc1": {"Vzz_1e21_V_per_m2": -0.43, "asymmetry": 0.0, "Vzz_axis": "along c", "isotope": "45Sc", "quadrupole_coupling_size_MHz": 2.27, "highest_NQR_line_MHz": 0.486}, "Sc2": {"Vzz_1e21_V_per_m2": 0.64, "asymmetry": 0.0, "Vzz_axis": "along c", "isotope": "45Sc", "quadrupole_coupling_size_MHz": 3.42, "highest_NQR_line_MHz": 0.734}, "Ag": {"Vzz_1e21_V_per_m2": -2.46, "asymmetry": 0.0}}}, "structure": {"cell": {"a": 3.388, "c": 18.264}, "sites": [["Sc", "2a", 0, 0, 0], ["Sc", "4e", 0, 0, 0.1898], ["Ag", "4e", 0, 0, 0.4032]], "relaxed_in": "r²SCAN", "starting_structure": "a calculated one from the Alexandria database"}, "ground_state": {"method": "r²SCAN", "program": "dft", "energy_above_hull_meV_per_atom": 19, "magnetic_order": "antiferromagnetic"}, "notes_on_the_results": {"notes": ["At Ag, a coarser mesh of k-points may change the gradient by up to a quarter, or by 0.04 × 10²¹ V/m² where it is small."]}, "run_times": {"this_property": ["r²SCAN single point with electric field gradients, 2 runs (10 atoms, spin-polarised): 71 s (900 k-points) and 85 s (1,944 k-points) on 16 vCPUs (Intel Xeon)."]}}